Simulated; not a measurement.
{"formula": "Rh2P", "space_group": "Fm-3m", "property": "orbital make-up of the electronic states", "method": {"name": "r²SCAN, with Löwdin's projections of the states", "program": "our DFT code", "known_error": "In our tests on 61 crystals, our DFT code and VASP agreed within 0.05 eV on a centre and 1 point on a share nine times in ten, but another choice of orbitals often changes a share by 10 to 60% of itself, and typically moves a centre by 0.1 eV, or by 0.3 for an early metal's d and 0.7 for a metal's p."}, "notes": ["Our DFT code projects the states on free atoms' orbitals, made orthogonal by Löwdin's method, and our own script averages over energy, so counts and shares are approximate.", "A shell's centre is the mean energy of the middle 80% of its filled states, over all its element's atoms, and its marks are the means around their 10% and 90% points. Its count includes its share of the bonds, so a formally empty shell has one too.", "Energies are from the Fermi level, and states are counted down to −12 eV, or −17 for P 3p. A shell may have gaps between its marks, so its centre is a mean and needn't be a level. Weight in a distant band can pull a mark far out, and the centre too.", "Densities of states are of both spins, and are converged to about 5%, except beside narrow peaks and in dips. Those at the Fermi level are averaged over about 0.1 eV, so beside a steep edge they take in its tail.", "The rest of the states lies in shells that aren't named, such as most elements' outer s, or in no orbital, as between the atoms. Most metals' empty p shells aren't projected on, so their neighbours' counts and shares take in part of that weight."], "structure": {"cell": {"a": 5.507}, "sites": [["Rh", "8c", 0.25, 0.25, 0.25], ["P", "4a", 0, 0, 0]], "relaxed_in": "r²SCAN", "starting_structure": "a measured one from the Crystallography Open Database"}, "values": {"filled_shells": {"Rh 4d": {"electrons_per_atom": 8.2, "centre_eV": -3.01, "lower_mark_eV": -5.9, "upper_mark_eV": -1.0}, "P 3p": {"electrons_per_atom": 3.3, "centre_eV": -5.8, "lower_mark_eV": -7.1, "upper_mark_eV": -2.6}}, "states_at_the_fermi_level_per_eV_per_atom": 0.3, "mean_states_per_eV_per_atom_in_ranges_from_the_fermi_level": {"−1.5 to 0 eV": 0.86, "−0.3 to 0 eV": 0.34, "0 to 0.3 eV": 0.28, "0 to 1.5 eV": 0.29}, "shares_at_the_fermi_level_percent": {"Rh 4d": 74, "P 3p": 14, "the rest": 13}, "states_at_the_fermi_level_per_eV_per_atom_of_its_element": {"Rh 4d": 0.33, "P 3p": 0.12}}, "ground_state": {"method": "r²SCAN", "program": "our DFT code", "energy_above_hull_meV_per_atom": 0, "magnetic_order": "none"}, "notes_on_the_results": {"notes": ["Within 1.5 eV of the Fermi level the density of states, per eV and atom and averaged over about 0.1 eV, is highest (1.49) at −1.05 eV. It stays above half of that from −2.88 to −0.63 eV. Within 1.5 eV of the Fermi level it is lowest (0.17) at +0.90 eV."]}, "run_times": {"this_property": ["Our DFT code, r²SCAN single point with density of states (3 atoms, 11×11×11 k-mesh, 21×21×21 k-mesh for the density of states): 4 s on 4 vCPUs (AMD EPYC)."]}}